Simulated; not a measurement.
{"material": "amorphous Hf₀.₈Ge₀.₂O₂ on Si₃Ge", "family": "amorphous insulators on silicon, germanium and other cubic channels", "design": {"channel": "Si3Ge", "host": "Hf", "guest": "Ge", "share": 0.2, "nitrogen": 0}, "what": "band alignment of amorphous Hf₀.₈Ge₀.₂O₂ and Si₃Ge(001), as the mean of 10 stacks", "method": "A stack is periodic, with two abrupt interfaces on Si₃Ge(001), and has no native oxide, interlayer, hydrogen or fixed charge. The insulator has just enough extra anions to take the electrons of the faces' cut bonds. The channel is an unstrained, ordered cell of eight atoms, and not a random alloy. The insulator was melted and quenched between the faces by the learned potential PET-MAD, with every mass set to 25 u, under restraints that keep the channel whole, its back bonds free of anions, the anions apart and the film unpolarised. Then r²SCAN relaxed it for up to about eight steps at one k-point, with the channel's inner planes held, and lined up the two sides by the potentials at their atoms. The insulator's edges are medians over 6 cells of the glass alone, which PET-MAD quenched and r²SCAN relaxed. They are from PBE0 with 1/ε∞ of exact exchange, in one snapshot of PET-MAD's zero-point and 300 K vibrations. The channel's edges are HSE06's at r²SCAN's lattice, with the valence edge raised as spin–orbit coupling raises r²SCAN's. The code is our DFT code, but for the channel's lattice and spin–orbit shift and the glass's ε∞, which are VASP's. The optical permittivity is from r²SCAN in VASP.", "check_against_measurements": {"summary": "This method failed its check, against internal photoemission from one group on 12 channels and photoemission from seven groups on silicon. Between channels, a change in the insulator's conduction edge over the channel's valence edge was 0.68 eV off (root mean square), where 0.5 was allowed and predicting no change gives 0.70. A change of insulator was 0.69 eV off for electrons, against 0.64, and 0.87 for holes, against 0.92. Without silica, both were about twice as far off as predicting no change. Against internal photoemission, the conduction edges of insulators other than silica lay 0.5 eV too low on silicon, on average, and 0.5 eV too high on germanium. Barriers for holes were 0.7 eV too high on average, and Al₂O₃'s and HfO₂'s on silicon 0.9 to 2.3 eV too high. Nine of the alloy channels weren't compared, SiGe among them. The channel's gap, which the barrier for electrons subtracts, is unchecked, as are the density, the permittivity and the bonds.", "properties": {}}, "caveats": ["The potential feels no long-range field, and it sets where the ions near the interface end up, and so the interface's dipole. Melting eight pairs again in r²SCAN moved their mean barriers by up to 0.7 eV, and the standard errors leave that out.", "A stack has a gap if r²SCAN gives it over 0.3 eV at its one k-point. The others are averaged in, and the mean is unsound if they are the majority.", "By our own rule, a cell is partly crystallised if its cations' strongest Bragg peak is over half a perfect crystal's. Glassy ones have 0.15 to 0.4 of it, and some lie between.", "The hybrid's gaps of these glasses can miss those of real films by about 2 eV either way. Silica's is 9.9 eV against a measured 8.9 (Afanas'ev and Stesmans, 2000)."], "against_photoemission": "This very pair wasn't compared. In the check's HfO₂ on Si, the insulator's conduction edge over the channel's valence edge is 0.65 eV below the median of 3 series of measurements (whose values span 0.1 eV), and the barrier for holes is 1.12 eV above the median of 6 series of measurements (whose values span 0.6 eV). In the check's Hf₀.₉Si₀.₁O₂ on Si, the insulator's conduction edge over the channel's valence edge is 0.25 eV below one group's measured value, and the barrier for holes is 0.63 eV above one group's measured value. This design may miss by another amount.", "percent_of_stacks_with_a_gap": 50.0, "channel_gap_ev": 0.915, "values": {"electron_barrier_ev": 1.816, "hole_barrier_ev": 3.338, "insulator_gap_ev": 6.069, "density_g_cm3": 7.899, "optical_permittivity": 3.864}, "standard_errors_of_sampling": {"electron_barrier_ev": 0.179, "hole_barrier_ev": 0.157, "insulator_gap_ev": 0.094, "density_g_cm3": 0.138, "optical_permittivity": 0.043}, "standard_deviation_between_stacks_ev": 0.486, "with_the_glass_edges_from": {"r2scan": {"electron_barrier_ev": 1.215, "hole_barrier_ev": 2.245}, "hse06": {"electron_barrier_ev": 1.595, "hole_barrier_ev": 2.954}, "dielectric_dependent_pbe0_at_rest": {"electron_barrier_ev": 1.992, "hole_barrier_ev": 3.428}}, "partly_crystallised_but_counted_with_the_rest": {"stacks": "0 of 10", "cells_of_the_glass": "0 of 6"}, "definitions": "The barrier for holes is the channel's valence edge less the insulator's, and that for electrons is the insulator's conduction edge less the channel's. By our own rule, the glass's valence edge passes over one filled level for every 20 anions, which in oxides usually puts it 0.2 to 0.7 eV under the highest, and with nitrogen can put it further. Its conduction edge passes over up to as many empty levels that are spread over fewer than ten atoms.", "run_times": ["r²SCAN and HSE06 on the channel's crystal in our DFT code (8 atoms): 120 s on 16 vCPUs (Intel Xeon).", "melt, quench and vibrations of the glass with PET-MAD, 6 runs (105 atoms): 1,122 to 1,193 s each on 4 vCPUs (Intel Xeon).", "r²SCAN relaxation of the glass in our DFT code, 6 runs (105 atoms): 299 to 1,637 s each on 16 vCPUs (Intel Xeon).", "levels of the glass in our DFT code, once with HSE06 and twice with dielectric-dependent PBE0, 6 runs (105 atoms): 559 to 3,301 s each on 16 vCPUs (Intel Xeon).", "melt and quench of the insulator on the channel with PET-MAD, 10 runs (224 atoms): 537 to 1,112 s each on 16 vCPUs (AMD EPYC, Intel Xeon).", "r²SCAN relaxation of the stack in our DFT code, 10 runs (224 atoms): 245 to 516 s each on 16 vCPUs (AMD EPYC, Intel Xeon)."]}